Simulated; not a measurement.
{"title": "The residual resistivity of Al3Sc (L12) with Mo on sites of Sc, 5.8 for each 100 of all its sites, which is 23% of its Sc sites", "composition, at.%": {"Sc": 19.2, "Al": 75.0, "Mo": 5.8}, "the perfect crystal": "Al3Sc (L12), Pm-3m (221)", "series": ["The residual resistivity of Al3Sc (L12) with Mo on sites of Sc", "The residual resistivity of Al3Sc (L12) with defects, about 6 for each 100 of all the crystal's sites", "The residual resistivity of aluminides with Mo on sites of the other element, about 6 for each 100 of all the crystal's sites"], "method": "The Kubo–Greenwood formula, summed by our own script on the levels and velocities of plane-wave PAW DFT in VASP 6.6.1, in r²SCAN, PBEsol and LDA, all on structures that PBEsol relaxed at 400 eV on 2×2×2 k-points. Each method has one self-consistent run on each cell, on 8 other inequivalent k-points, at 400 eV, with a Gaussian smearing of 0.1 eV and the PBE PAW datasets Al, Sc_sv and Mo. The runs have no spin, and no moments were tried. A periodic cell conducts perfectly by itself, so each one's conductivity, as a mean over directions, was summed with an added scattering rate η of 0.1 to 0.5 eV (a Lorentzian's half width), and fitted to 1/(ρ + aη) + cη. The result is the cells' mean ρ, and the extrapolation is our own. The atoms are at rest, so it leaves out phonons, as well as grain boundaries, surfaces, spin–orbit coupling and localisation beyond the cell.", "structures found by": "Three supercells of different shapes each had 52 Sc and 156 Al sites. In each, 12 random Sc atoms were replaced by Mo. Each cell was shaken and relaxed on the learned potential PET-MAD, and PBEsol then relaxed its atoms and its cell. The disorder is frozen in, and wasn't annealed. We didn't calculate whether the crystal would hold so much, or would hold it in this form, so a real film may instead have other defects, clusters or a second phase.", "our tests": "We compared about 680 of our results with about 3 defects for each 100 sites, in PBEsol, with the dilute limit by another method and program, which they needn't match exactly. In hosts with ample carriers, about 530 defects with no spin gave a median of 0.99 times that limit, with four fifths between 0.78 and 1.22 times, and all between 0.3 and 2.5. Another 70 weak scatterers, whose limit is under 5 µΩ·cm, gave 0.8 to 2.3 times, and 34 that were run with spin 0.2 to 1.9. In semimetals and other hosts with few carriers, 46 gave 0.1 to 3.3 times. That leaves out the cases that we call unresolved and ten whose guests lay in another place, and no larger amount was compared. The functionals share these errors, so their spread is no bound on them.", "lab check": "This method narrowly passed its lab check on crystals. r²SCAN (or PBEsol, for three with moments) was off by a factor of 1.32 on average, where our limit for passing is 1.35, against the measured residual resistivities of 21 crystals with 2 to 26% of vacancies or solutes. It gave 0.6 to 1.3 times the measured value, but 3.5 times for one nitride whose perfect crystal is unstable. It put in the right order all ten pairs that differ only in amount, and whose measured values differ by over 20%. None had interstitials or exchanged atoms, and none was of NiAl, TiN, Ru, Mo, Rh or Ir.", "results": {"r²SCAN": {"the residual resistivity, in µΩ·cm": 83.6, "the same from each cell alone, µΩ·cm": [79.9, 77.3, 93.6], "the same from η of 0.2 to 0.6 eV, µΩ·cm": 86.6, "the same for the perfect crystal, which should give zero, µΩ·cm": 0.2, "states at the Fermi level, per eV and atom": 0.37, "the perfect crystal's states there": 0.29}, "PBEsol": {"the residual resistivity, in µΩ·cm": 78.6, "the same from each cell alone, µΩ·cm": [74.5, 74.4, 87.1], "the same from η of 0.2 to 0.6 eV, µΩ·cm": 81.5, "the same for the perfect crystal, which should give zero, µΩ·cm": 0.3, "states at the Fermi level, per eV and atom": 0.41, "the perfect crystal's states there": 0.31}, "LDA": {"the residual resistivity, in µΩ·cm": 77.7, "the same from each cell alone, µΩ·cm": [73.3, 74.0, 85.7], "the same from η of 0.2 to 0.6 eV, µΩ·cm": 80.5, "the same for the perfect crystal, which should give zero, µΩ·cm": 0.3, "states at the Fermi level, per eV and atom": 0.41, "the perfect crystal's states there": 0.31}}, "the methods' range, as % of their mean": 7, "the resistivity over the number of defects for each 100 of all the sites, µΩ·cm": {"r²SCAN": 14, "PBEsol": 14, "LDA": 13}, "each element's rough share of the states at the Fermi level within the atoms' spheres, in r²SCAN, %": {"Sc": 40, "Al": 22, "Mo": 38}, "the relaxed cells, in PBEsol": {"density, g/cm³": 3.49, "the perfect crystal's density, g/cm³": 3.09, "swelling over the perfect crystal with as many sites, % by volume (unsure by 0.5 points or more)": -3.2, "the largest principal strain of any cell against the perfect crystal, at equal volumes, % (unsure by up to 2 points)": 0.6, "rms move of the atoms from their sites, Å": 0.09, "shortest and typical distance from an atom of the first element to the nearest of the second, Å": {"Mo–Mo": [4.15, 4.37], "Mo–Sc": [3.77, 3.86], "Mo–Al": [2.62, 2.68], "Sc–Sc": [3.96, 4.0], "Sc–Al": [2.81, 2.84], "Al–Al": [2.65, 2.81]}}, "the first cell": {"vectors, Å": [[-0.012, 8.049, -12.113], [0.015, 12.078, 8.079], [16.12, 0.006, 0.02]], "atoms, Å": [["Al", 0.01, 10.09, -10.09], ["Al", 2.04, 8.06, -10.1], ["Al", 2.07, 2.0, -0.02], ["Al", 0.02, 6.04, -2.02], ["Al", 2.06, 4.03, -2.04], ["Al", 2.03, 6.02, -4.03], ["Al", 0.05, 6.04, 2.04], ["Al", 2.02, 4.06, 2.04], ["Al", 2.07, 6.07, -0.02], ["Al", 0.03, 10.12, -6.08], ["Al", 2.02, 8.07, -6.04], ["Al", 2.0, 10.12, -8.06], ["Al", 0.04, 10.11, -1.98], ["Al", 2.06, 8.06, -2.0], ["Al", 2.07, 10.12, -4.02], ["Al", 16.12, 10.13, 1.99], ["Al", 2.14, 8.05, 2.01], ["Al", 2.09, 10.03, -0.01], ["Al", 0.04, 10.06, 6.06], ["Al", 2.06, 16.07, -6.09], ["Al", 2.09, 10.03, 4.04], ["Al", 0.06, 14.05, -6.11], ["Al", 2.03, 12.1, -6.08], ["Al", 2.06, 6.05, 4.04], ["Al", 0.02, 14.03, -1.98], ["Al", 2.06, 12.05, -2.02], ["Al", 2.06, 14.03, -4.07], ["Al", 16.1, 14.01, 2.0], ["Al", 2.05, 12.04, 2.01], ["Al", 2.03, 14.06, 0.0], ["Al", 0.01, 2.0, -2.02], ["Al", 2.1, 12.09, 6.1], ["Al", 2.05, 14.09, 4.05], ["Al", 0.02, 18.11, -2.01], ["Al", 2.03, 16.09, -2.02], ["Al", 2.07, 18.14, -4.04], ["Al", 16.11, 6.04, -6.04], ["Al", 2.02, 16.09, 2.01], ["Al", 2.02, 6.04, -8.06], ["Al", 4.03, 10.06, -10.12], ["Al", 6.01, 8.07, -10.1], ["Al", 6.04, 2.07, -0.04], ["Al", 4.12, 5.98, -2.07], ["Al", 6.1, 4.06, -2.05], ["Al", 6.11, 5.96, -3.99], ["Al", 4.04, 6.15, 2.01], ["Al", 6.06, 4.06, 1.99], ["Al", 6.08, 6.02, -0.07], ["Al", 4.02, 10.11, -6.01], ["Al", 6.08, 8.01, -5.97], ["Al", 6.03, 10.07, -8.05], ["Al", 4.05, 10.05, -2.02], ["Al", 6.08, 7.98, -2.06], ["Al", 6.03, 10.06, -4.01], ["Al", 4.05, 9.94, 2.01], ["Al", 5.95, 8.04, 1.99], ["Al", 5.99, 10.0, -0.02], ["Al", 4.04, 10.09, 6.08], ["Al", 6.0, 16.11, -6.06], ["Al", 6.01, 10.05, 4.05], ["Al", 4.0, 14.07, -6.07], ["Al", 5.99, 12.09, -6.02], ["Al", 5.99, 6.08, 4.04], ["Al", 4.03, 14.06, -2.03], ["Al", 5.99, 12.05, -2.03], ["Al", 6.01, 14.06, -4.04], ["Al", 4.05, 14.11, 2.05], ["Al", 6.04, 12.06, 2.03], ["Al", 6.04, 14.08, 0.03], ["Al", 4.07, 2.07, -2.03], ["Al", 5.99, 12.15, 6.1], ["Al", 6.03, 14.22, 4.09], ["Al", 4.04, 18.14, -2.02], ["Al", 6.04, 16.11, -1.99], ["Al", 6.0, 18.17, -4.04], ["Al", 4.07, 6.0, -5.99], ["Al", 6.04, 4.04, -5.9], ["Al", 6.04, 6.03, -8.0], ["Al", 8.03, 10.08, -10.09], ["Al", 10.05, 8.06, -10.07], ["Al", 10.03, 2.06, 0.01], ["Al", 8.01, 5.97, -2.08], ["Al", 9.93, 4.05, -2.01], ["Al", 9.92, 6.03, -4.0], ["Al", 8.03, 6.05, 2.0], ["Al", 10.06, 4.04, 2.03], ["Al", 10.01, 6.01, -0.03], ["Al", 8.03, 10.07, -6.03], ["Al", 10.03, 8.04, -6.0], ["Al", 10.05, 10.07, -8.06], ["Al", 8.02, 10.04, -2.03], ["Al", 10.0, 8.01, -2.05], ["Al", 10.05, 10.07, -4.02], ["Al", 8.05, 10.07, 2.03], ["Al", 10.07, 8.1, 2.03], ["Al", 10.07, 10.08, 0.02], ["Al", 8.04, 10.09, 6.07], ["Al", 10.07, 16.13, -6.05], ["Al", 10.1, 10.11, 4.04], ["Al", 8.02, 14.1, -6.05], ["Al", 10.06, 12.08, -6.05], ["Al", 10.07, 6.06, 4.04], ["Al", 8.05, 14.09, -2.01], ["Al", 10.05, 12.07, -2.02], ["Al", 10.06, 14.09, -4.02], ["Al", 8.08, 14.06, 2.04], ["Al", 10.16, 12.07, 2.05], ["Al", 10.09, 14.05, 0.03], ["Al", 8.02, 2.14, -1.99], ["Al", 10.06, 12.1, 6.08], ["Al", 10.1, 14.05, 4.05], ["Al", 8.04, 18.12, -1.99], ["Al", 10.07, 16.09, -2.0], ["Al", 10.06, 18.12, -4.02], ["Al", 8.03, 6.02, -5.89], ["Al", 10.08, 16.06, 2.04], ["Al", 10.05, 6.03, -8.02], ["Al", 12.08, 10.08, -10.07], ["Al", 14.1, 8.06, -10.08], ["Al", 14.11, 2.03, 0.02], ["Al", 12.02, 6.03, -2.02], ["Al", 14.09, 4.02, -2.01], ["Al", 14.08, 6.03, -4.02], ["Al", 12.09, 6.06, 2.02], ["Al", 14.14, 4.05, 2.05], ["Al", 14.11, 6.06, 0.02], ["Al", 12.09, 10.08, -6.04], ["Al", 14.11, 8.07, -6.03], ["Al", 14.13, 10.09, -8.06], ["Al", 12.09, 10.09, -1.99], ["Al", 14.11, 8.09, -1.99], ["Al", 14.13, 10.08, -4.0], ["Al", 12.12, 10.24, 2.03], ["Al", 14.11, 8.13, 2.02], ["Al", 14.11, 10.23, 0.04], ["Al", 12.1, 10.09, 6.06], ["Al", 14.12, 16.11, -6.05], ["Al", 14.08, 10.15, 4.0], ["Al", 12.11, 14.09, -6.04], ["Al", 14.14, 12.09, -6.06], ["Al", 14.15, 6.04, 4.04], ["Al", 12.1, 14.06, -1.98], ["Al", 14.13, 12.08, -1.89], ["Al", 14.13, 14.08, -4.0], ["Al", 12.12, 13.91, 2.03], ["Al", 14.09, 12.07, 1.99], ["Al", 14.11, 13.92, 0.05], ["Al", 12.06, 2.02, -2.0], ["Al", 14.11, 12.08, 6.06], ["Al", 14.08, 14.01, 4.01], ["Al", 12.09, 18.12, -1.99], ["Al", 14.11, 16.06, -1.98], ["Al", 14.12, 18.12, -4.02], ["Al", 12.05, 6.02, -6.02], ["Al", 14.1, 16.02, 2.04], ["Al", 14.1, 6.02, -8.05], ["Sc", 0.03, 12.08, 8.08], ["Sc", 16.11, 4.0, -4.03], ["Sc", 0.03, 4.04, -0.01], ["Sc", 0.01, 8.06, -8.07], ["Sc", 0.02, 8.07, -4.02], ["Sc", 0.01, 8.07, 0.0], ["Sc", 0.02, 8.1, 4.02], ["Sc", 0.02, 12.08, -4.03], ["Sc", 0.07, 12.06, 4.05], ["Sc", 0.02, 16.08, -4.04], ["Sc", 0.01, 16.07, 0.0], ["Sc", 4.03, 4.06, 0.01], ["Sc", 4.04, 8.05, -8.02], ["Sc", 4.02, 8.05, -4.03], ["Sc", 4.05, 12.07, -8.11], ["Sc", 4.05, 12.08, 0.03], ["Sc", 4.05, 12.09, 4.03], ["Sc", 4.02, 16.09, -4.03], ["Sc", 4.04, 16.11, 0.02], ["Sc", 8.04, 0.02, 0.0], ["Sc", 8.03, 8.05, -8.04], ["Sc", 8.05, 8.07, 0.01], ["Sc", 8.05, 8.07, 4.05], ["Sc", 8.02, 12.09, -8.07], ["Sc", 8.04, 12.08, -4.03], ["Sc", 8.04, 12.06, 0.02], ["Sc", 8.03, 12.08, 4.06], ["Sc", 8.03, 16.11, -4.03], ["Sc", 8.06, 16.09, 0.04], ["Sc", 12.08, 0.02, 0.02], ["Sc", 12.07, 4.0, -4.03], ["Sc", 12.08, 4.04, 0.0], ["Sc", 12.07, 8.05, -8.04], ["Sc", 12.08, 8.06, -4.01], ["Sc", 12.07, 8.06, 0.01], ["Sc", 12.11, 8.08, 4.03], ["Sc", 12.08, 12.09, -8.07], ["Sc", 12.09, 12.08, -4.02], ["Sc", 12.11, 16.09, -4.02], ["Sc", 12.08, 16.08, 0.04], ["Mo", 16.07, 12.06, -8.15], ["Mo", 0.2, 12.05, 0.0], ["Mo", 3.99, 8.08, -12.02], ["Mo", 3.81, 3.98, -4.14], ["Mo", 4.02, 7.98, -0.12], ["Mo", 4.09, 8.11, 4.12], ["Mo", 4.08, 12.1, -4.01], ["Mo", 8.19, 3.84, -4.15], ["Mo", 8.13, 4.0, 0.21], ["Mo", 8.11, 8.23, -4.08], ["Mo", 11.93, 12.06, -0.15], ["Mo", 12.02, 12.11, 4.26]]}, "run_times": ["relaxations with the learned potential PET-MAD, and not DFT, 4 runs (208 atoms): 33 to 47 s each on 4 vCPUs (AMD EPYC, Intel Xeon).", "PBEsol relaxation, in VASP, 4 runs (208 atoms): 578 to 1,898 s each on 32 vCPUs (AMD EPYC).", "r²SCAN single point with optical matrix elements, in VASP, 6 runs (208 atoms): 1,644 to 2,930 s each on 32 vCPUs (AMD EPYC).", "PBEsol single point with optical matrix elements, in VASP, 6 runs (208 atoms): 1,026 to 2,054 s each on 32 vCPUs (AMD EPYC, Intel Xeon).", "LDA single point with optical matrix elements, in VASP, 6 runs (208 atoms): 1,323 to 2,013 s each on 32 vCPUs (AMD EPYC, Intel Xeon)."]}